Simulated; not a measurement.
{"formula": "Li5Hf2F13", "space_group": "C2/m", "property": "refractive index and optical absorption", "method": {"name": "r²SCAN by independent particles, moved to HSE06's gap, without excitons, local fields, phonons or spin–orbit coupling", "program": "dft", "known_error": "In our tests on 54 crystals with direct gaps over 1.2 eV, it missed the refractive index measured below the gap by 3% on average, while Abbe numbers were about a quarter too high, and absorption near the edge was often only half the measured."}, "notes": ["The onsets rest on HSE06's gap, which is too narrow in such halides, and leave out excitons, which lower a real edge and so take back part of that error. In our tests on five, that gap lay from 1.5 eV under the measured edge of absorption to 0.3 above it.", "Coordinates of k are in the reciprocal axes of the conventional cell.", "The remaining notes are on the crystal's structure and ground state.", "The gap of a halide in r²SCAN is typically 25 to 35% too narrow, by our tests."], "structure": {"cell": {"a": 11.243, "b": 5.188, "c": 7.936, "beta": 102.3}, "sites": [["Li", "2a", 0, 0, 0], ["Li", "4i", 0.1717, 0, 0.3961], ["Li", "4i", 0.3009, 0, 0.8217], ["Hf", "4i", 0.4207, 0, 0.2407], ["F", "2d", 0, 0.5, 0.5], ["F", "8j", 0.0643, 0.2515, 0.2642], ["F", "8j", 0.1277, 0.263, 0.9655], ["F", "8j", 0.1959, 0.2561, 0.6666]], "relaxed_in": "r²SCAN", "starting_structure": "a guess, made by putting other elements into another crystal's structure, and relaxing or resizing it with learned potentials"}, "values": {"refractive_index_at_long_wavelengths": 1.46, "electronic_permittivity": 2.14, "refractive_index_at_589_nm": 1.47, "birefringence_at_long_wavelengths": 0.006, "birefringence_at_589_nm": 0.006, "abbe_number": 98, "onset_of_direct_absorption_at_1_per_μm_eV": 9.47, "onset_above_band_gap_eV": 0.16, "onset_of_direct_absorption_at_10_per_μm_eV": 9.89, "direct_absorption_at_589_nm_per_μm": 0, "efficiency_of_an_ideal_solar_cell_0.5_μm_thick_by_direct_absorption_percent": 0.0}, "ground_state": {"method": "r²SCAN", "program": "dft", "energy_above_hull_meV_per_atom": 69, "magnetic_order": "none"}, "notes_on_the_results": {"notes": ["Every transition is moved up by 1.59 eV, which makes the least direct gap 9.32 eV, as in HSE06. That is also its band gap.", "The transition across r²SCAN's least direct gap, at the zone-boundary point k = (1, 0, 0), is weak: its Kane energy 2|p|²/m is 0.02 eV, as a mean over polarisations. The first transition at that point whose mean Kane energy is 1 eV or more lies 1.76 eV higher.", "Some polarisation reaches 1 per μm at 9.37 eV, and at 9.69 eV all of them do, a spread of 0.31 eV. The first polarisation lies along b and the last at 38° from a, 90° apart.", "Up to 16 eV, the mean ε₂, smoothed by 0.1 eV, has a peak of 3.0 at 13.9 eV."]}, "run_times": {"this_property": ["HSE06 single point with band energies (20 atoms, 30 k-points, bands at 7 k-points): 38 s on 16 vCPUs (Intel Xeon).", "r²SCAN single point with independent-particle optics (20 atoms, 72 k-points, 36-point k-mesh for the optics, 152 bands, k·p interpolation between the k-points): 1.9 min on 4 vCPUs (Intel Xeon).", "r²SCAN single point with independent-particle optics (20 atoms, 72 k-points, 1 k-point for the optics, 54 empty bands): 47 s on 4 vCPUs (Intel Xeon).", "Together these used 21 vCPU-minutes."]}}